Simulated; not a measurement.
{"formula": "ZrIrPtIn", "space_group": "I-4m2", "property": "orbital make-up of the electronic states", "method": {"name": "r²SCAN, with Löwdin's projections of the states", "program": "our DFT code", "known_error": "In our tests on 61 crystals, our DFT code and VASP agreed within 0.05 eV on a centre and 1 point on a share nine times in ten, but another choice of orbitals often changes a share by 10 to 60% of itself, and typically moves a centre by 0.1 eV, or by 0.3 for an early metal's d and 0.7 for a metal's p."}, "notes": ["Our DFT code projects the states on free atoms' orbitals, made orthogonal by Löwdin's method, and our own script averages over energy, so counts and shares are approximate.", "A shell's centre is the mean energy of the middle 80% of its filled states, over all its element's atoms, and its marks are the means around their 10% and 90% points. Its count includes its share of the bonds, so a formally empty shell has one too.", "Energies are from the Fermi level, and states are counted down to −12 eV, or −17 for Zr 4d, In 5s and In 5p. A shell may have gaps between its marks, so its centre is a mean and needn't be a level. Weight in a distant band can pull a mark far out, and the centre too.", "Densities of states are of both spins, and are converged to about 5%, except beside narrow peaks and in dips. Those at the Fermi level are averaged over about 0.1 eV, so beside a steep edge they take in its tail.", "The rest of the states lies in shells that aren't named, such as most elements' outer s, or in no orbital, as between the atoms. Most metals' empty p shells aren't projected on, so their neighbours' counts and shares take in part of that weight.", "These states are calculated without spin–orbit coupling, which would split In 5p, Ir 5d and Pt 5d."], "values": {"filled_shells": {"Zr 4d": {"electrons_per_atom": 3.0, "centre_eV": -3.45, "lower_mark_eV": -6.5, "upper_mark_eV": -0.9}, "Ir 5d": {"electrons_per_atom": 8.0, "centre_eV": -3.13, "lower_mark_eV": -5.3, "upper_mark_eV": -1.8}, "Pt 5d": {"electrons_per_atom": 8.9, "centre_eV": -4.22, "lower_mark_eV": -5.6, "upper_mark_eV": -2.3}, "In 5s": {"electrons_per_atom": 1.1, "centre_eV": -7.2, "lower_mark_eV": -9.1, "upper_mark_eV": -2.3}, "In 5p": {"electrons_per_atom": 2.4, "centre_eV": -4.09, "lower_mark_eV": -6.9, "upper_mark_eV": -1.0}}, "states_at_the_fermi_level_per_eV_per_atom": 0.11, "mean_states_per_eV_per_atom_in_ranges_from_the_fermi_level": {"−1.5 to 0 eV": 0.3, "−0.3 to 0 eV": 0.16, "0 to 0.3 eV": 0.28, "0 to 1.5 eV": 0.61}, "shares_at_the_fermi_level_percent": {"Zr 4d": 31, "Ir 5d": 24, "Pt 5d": 20, "In 5p": 17, "the rest": 9}, "states_at_the_fermi_level_per_eV_per_atom_of_its_element": {"Zr 4d": 0.13, "Ir 5d": 0.1, "Pt 5d": 0.084, "In 5s": 0.001, "In 5p": 0.071}}, "structure": {"cell": {"a": 4.23, "c": 7.751}, "sites": [["Zr", "2a", 0, 0, 0], ["Ir", "2c", 0, 0.5, 0.25], ["Pt", "2d", 0, 0.5, 0.75], ["In", "2b", 0, 0, 0.5]], "relaxed_in": "r²SCAN", "starting_structure": "a calculated one from the Alexandria database"}, "ground_state": {"method": "r²SCAN", "program": "our DFT code", "energy_above_hull_meV_per_atom": 59, "magnetic_order": "none"}, "notes_on_the_results": {"notes": ["Within 1.5 eV of the Fermi level the density of states, per eV and atom and averaged over about 0.1 eV, is highest (1.50) at +0.40 eV. It stays above half of that from +0.23 to +0.58 eV. Within 1.5 eV of the Fermi level it is lowest (0.087) at +0.05 eV."]}, "run_times": {"this_property": ["Our DFT code, r²SCAN single point with density of states (4 atoms, 10×10×10 k-mesh, 18×18×18 k-mesh for the density of states): 63 s on 4 vCPUs (Intel Xeon)."]}}